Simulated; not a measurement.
{"formula": "La2Cu7Zn3", "space_group": "P2/m", "property": "electric field gradients and quadrupole couplings", "method": {"name": "r²SCAN", "program": "dft", "known_error": "In our tests on 74 crystals, 83 quadrupole couplings of various elements lay typically 10% from the measured ones, and within 25% four times in five, though small ones can be far off."}, "notes": ["The gradients are for atoms at rest. Vzz is the tensor's principal value of largest size. A coupling is the size of eQVzz/h, for the isotope's tabulated quadrupole moment Q (Stone, IAEA, INDC(NDS)-0833, 2021). A site's number counts its element's sites in the structure's order."], "caution": "Some of these results are doubtful; see the notes after them.", "values": {"sites": {"La": {"Vzz_1e21_V_per_m2": 7.58, "asymmetry": 0.15, "isotope": "139La", "quadrupole_coupling_size_MHz": 37.8, "highest_NQR_line_MHz": 8.08}, "Cu1": {"Vzz_1e21_V_per_m2": 4.18, "asymmetry": 0.01, "Vzz_axis": "at 88° to its shortest bond (to Cu)", "isotope": "63Cu", "quadrupole_coupling_size_MHz": 22.2, "highest_NQR_line_MHz": 11.1}, "Cu2": {"Vzz_1e21_V_per_m2": 4.26, "asymmetry": 0.06, "Vzz_axis": "at 88° to its shortest bond (to Cu)", "isotope": "63Cu", "quadrupole_coupling_size_MHz": 22.7, "highest_NQR_line_MHz": 11.3}, "Cu3": {"Vzz_1e21_V_per_m2": 2.93, "asymmetry": 0.76, "Vzz_axis": "at 89° to its shortest bond (to Cu)", "isotope": "63Cu", "quadrupole_coupling_size_MHz": 15.6, "highest_NQR_line_MHz": 8.5}, "Cu4": {"Vzz_1e21_V_per_m2": -2.37, "asymmetry": 0.62, "Vzz_axis": "along b", "isotope": "63Cu", "quadrupole_coupling_size_MHz": 12.6, "highest_NQR_line_MHz": 6.69}, "Cu5": {"Vzz_1e21_V_per_m2": -2.93, "asymmetry": 0.58, "Vzz_axis": "along b", "isotope": "63Cu", "quadrupole_coupling_size_MHz": 15.6, "highest_NQR_line_MHz": 8.22}, "Zn1": {"Vzz_1e21_V_per_m2": 2.73, "asymmetry": 0.65, "isotope": "67Zn", "quadrupole_coupling_size_MHz": 8.04, "highest_NQR_line_MHz": 2.25}, "Zn2": {"Vzz_1e21_V_per_m2": 3.2, "asymmetry": 0.23, "isotope": "67Zn", "quadrupole_coupling_size_MHz": 9.45, "highest_NQR_line_MHz": 2.81}}}, "structure": {"cell": {"a": 5.236, "b": 4.104, "c": 9.074, "beta": 90.28}, "sites": [["La", "2m", 0.2505, 0, 0.2475], ["Cu", "1b", 0, 0.5, 0], ["Cu", "1e", 0.5, 0.5, 0], ["Cu", "1f", 0, 0.5, 0.5], ["Cu", "2m", 0.2437, 0, 0.5813], ["Cu", "2m", 0.2504, 0, 0.9201], ["Zn", "1h", 0.5, 0.5, 0.5], ["Zn", "2n", 0.2464, 0.5, 0.7534]], "relaxed_in": "r²SCAN", "starting_structure": "a guess, made by putting other elements into another crystal's structure, and relaxing or resizing it with learned potentials"}, "ground_state": {"method": "r²SCAN", "program": "dft", "energy_above_hull_meV_per_atom": 2, "magnetic_order": "none"}, "notes_on_the_results": {"notes": ["By Löwdin's projections, Cu1's d orbitals hold 9.77 electrons, and dxy + dx²−y² − (dxz + dyz)/2 − dz² is 0.00, with z along the axis of Vzz; Cu2's d orbitals hold 9.77 electrons, and dxy + dx²−y² − (dxz + dyz)/2 − dz² is 0.00, with z along the axis of Vzz; Cu5's d orbitals hold 9.75 electrons, and dxy + dx²−y² − (dxz + dyz)/2 − dz² is 0.00, with z along the axis of Vzz. These counts move charge from anions to cations, so they compare only between sites with like neighbours, and to about 0.03 electron. A positive imbalance makes Vzz more positive, but uneven p orbitals, which aren't counted, often outweigh it.", "At La, Zn1 and Zn2, a coarser mesh of k-points may change the gradient by up to a quarter, or by 0.04 × 10²¹ V/m² where it is small."]}, "run_times": {"this_property": ["r²SCAN single point with electric field gradients, 2 runs (12 atoms): 26 s (448 k-points) and 42 s (960 k-points) on 16 vCPUs (AMD EPYC).", "r²SCAN single point (12 atoms, 448 k-points): 29 s on 16 vCPUs (AMD EPYC).", "Together these used 26 vCPU-minutes."]}}